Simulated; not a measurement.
{"series": "Wet etching of SiF₃–N(SiH₃)₂, with no further water molecules", "what_changes": "the etchant", "about": "These values are gathered from the members' own records, and the series may have further members that aren't given here. A pair of members is compared in the methods that have both. The methods disagree on it if two put it in opposite orders, each by more than any stated margin, and it's otherwise too close to tell if one is within that margin. Signs are counted likewise. A percentage is null where the mean size is within the margin. Agreement between methods doesn't show that they're right.", "quantities": [{"quantity": "the free-energy barrier at 25 °C, in kJ/mol, as the largest rise from the separate reactants, their complex or an intermediate", "methods_and_checks": ["Each cluster is a free molecule, whose name gives the bond that breaks after a dash, or as atoms 1 and 2 of its SMILES, and one step's rate isn't a film's etch rate. The functionals' values are def2-TZVPD single points by PySCF 2.15.1, in SMD water unless another continuum is named, on B3LYP-D4's structures, which a learned potential proposed, and with B3LYP-D4's vibrations. Any CCSD(T) is Psi4 1.11's DLPNO, with MP2's correction to the basis limit and ωB97M-V's solvation. The separate reactants are the cluster alone, and the etchant with its waters, each at 1 mol/L but for water, which is pure. Every method's barrier is along the path whose top is the lowest found by ωB97M-V, though it may start from a minimum beside that path, and every method's highest free energy is on that same path, which needn't be the lowest by the other methods. These calculations missed their check against measurements. ωB97M-V's barriers are 13 kJ/mol (17%) off on average for molecules in water, and order 49 of 53 clearly different pairs rightly, but its differences are about as far off as the measured ones are large. Against films' etch rates it's 27 kJ/mol (30%) off for Si, Ge and their compounds, and 44 (54%) too low for metals' oxides. It orders only 24 of 35 clear pairs of films rightly, and wrongly makes nitride faster than silica in dilute HF, and Ge slower than Si in H₂O₂.", {"for": ["OH⁻", "H₃O⁺ (hydrolysis)", "F⁻", "HF₂⁻"], "about": "The continuum alone hydrates a small ion too weakly, so with few waters the separate reactants lie too high, by tens of kJ/mol where there are none, and the levels above them are too low. The barrier can still be much higher, with so little water to carry a proton or hydrate the group that leaves."}, {"for": ["OH⁻", "H₃O⁺ (hydrolysis)"], "about": "Water's own path also runs in such a bath, so a barrier above water's doesn't mean that this etchant slows the step."}], "members": [{"member": "water", "note": "Associative.", "ωB97M-V": 113.9, "PBE0-D3(BJ)": 109.0, "r²SCAN-D4": 103.0, "LC-ωPBE-D3(BJ)": 110.9, "CCSD(T)": 124.5, "ωB97M-V in C-PCM": 115.1}, {"member": "OH⁻", "note": "Associative.", "ωB97M-V": 100.1, "PBE0-D3(BJ)": 91.6, "r²SCAN-D4": 86.9, "LC-ωPBE-D3(BJ)": 106.7, "CCSD(T)": 94.7, "ωB97M-V in C-PCM": 96.1}, {"member": "H₃O⁺ (hydrolysis)", "note": "Associative.", "ωB97M-V": 93.8, "PBE0-D3(BJ)": 95.1, "r²SCAN-D4": 90.0, "LC-ωPBE-D3(BJ)": 98.0, "CCSD(T)": 96.0, "ωB97M-V in C-PCM": 85.5}, {"member": "HF", "note": "Associative.", "ωB97M-V": 96.1, "PBE0-D3(BJ)": 93.2, "r²SCAN-D4": 85.1, "LC-ωPBE-D3(BJ)": 94.1, "CCSD(T)": 107.8, "ωB97M-V in C-PCM": 99.4}, {"member": "F⁻", "note": "Associative. Its record lists a doubt.", "ωB97M-V": 165.2, "PBE0-D3(BJ)": 161.8, "r²SCAN-D4": 154.6, "LC-ωPBE-D3(BJ)": 178.3, "CCSD(T)": 156.0, "ωB97M-V in C-PCM": 164.8}, {"member": "HF₂⁻", "note": "Associative.", "ωB97M-V": 52.3, "PBE0-D3(BJ)": 51.5, "r²SCAN-D4": 43.6, "LC-ωPBE-D3(BJ)": 49.0, "CCSD(T)": 60.1, "ωB97M-V in C-PCM": 54.6}, {"member": "H₃PO₄", "note": "Associative.", "ωB97M-V": 44.2, "PBE0-D3(BJ)": 37.7, "r²SCAN-D4": 34.3, "LC-ωPBE-D3(BJ)": 35.0, "CCSD(T)": 54.0, "ωB97M-V in C-PCM": 44.0}], "agreement": {"margin": 4.0, "all methods": {"on_each_member's_sign": {"agree": 7, "disagree": 0}, "on_each_pair's_order": {"agree": 18, "disagree": 2, "too_close_to_tell": 1}}, "PBE0-D3(BJ) against ωB97M-V": {"on_each_member's_sign": {"agree": 7, "disagree": 0}, "on_each_pair's_order": {"agree": 18, "disagree": 0, "too_close_to_tell": 3}, "mean_difference": -3.67, "mean_absolute_difference_as_percent_of_the_mean_size": 4.3, "mean_absolute_difference_in_changes_between_members_as_percent_of_their_mean_size": 8.7}, "r²SCAN-D4 against ωB97M-V": {"on_each_member's_sign": {"agree": 7, "disagree": 0}, "on_each_pair's_order": {"agree": 18, "disagree": 0, "too_close_to_tell": 3}, "mean_difference": -9.73, "mean_absolute_difference_as_percent_of_the_mean_size": 10.2, "mean_absolute_difference_in_changes_between_members_as_percent_of_their_mean_size": 6.9}, "LC-ωPBE-D3(BJ) against ωB97M-V": {"on_each_member's_sign": {"agree": 7, "disagree": 0}, "on_each_pair's_order": {"agree": 19, "disagree": 0, "too_close_to_tell": 2}, "mean_difference": 0.914, "mean_absolute_difference_as_percent_of_the_mean_size": 6.2, "mean_absolute_difference_in_changes_between_members_as_percent_of_their_mean_size": 19.1}, "CCSD(T) against ωB97M-V": {"on_each_member's_sign": {"agree": 7, "disagree": 0}, "on_each_pair's_order": {"agree": 18, "disagree": 0, "too_close_to_tell": 3}, "mean_difference": 3.93, "mean_absolute_difference_as_percent_of_the_mean_size": 8.5, "mean_absolute_difference_in_changes_between_members_as_percent_of_their_mean_size": 20.8}, "ωB97M-V in C-PCM against ωB97M-V": {"on_each_member's_sign": {"agree": 7, "disagree": 0}, "on_each_pair's_order": {"agree": 19, "disagree": 0, "too_close_to_tell": 2}, "mean_difference": -0.871, "mean_absolute_difference_as_percent_of_the_mean_size": 3.0, "mean_absolute_difference_in_changes_between_members_as_percent_of_their_mean_size": 9.9}}}, {"quantity": "the path's highest free energy above the separate reactants at 25 °C, in kJ/mol", "methods_and_checks": ["Each cluster is a free molecule, whose name gives the bond that breaks after a dash, or as atoms 1 and 2 of its SMILES, and one step's rate isn't a film's etch rate. The functionals' values are def2-TZVPD single points by PySCF 2.15.1, in SMD water unless another continuum is named, on B3LYP-D4's structures, which a learned potential proposed, and with B3LYP-D4's vibrations. Any CCSD(T) is Psi4 1.11's DLPNO, with MP2's correction to the basis limit and ωB97M-V's solvation. The separate reactants are the cluster alone, and the etchant with its waters, each at 1 mol/L but for water, which is pure. Every method's barrier is along the path whose top is the lowest found by ωB97M-V, though it may start from a minimum beside that path, and every method's highest free energy is on that same path, which needn't be the lowest by the other methods. These calculations missed their check against measurements. ωB97M-V's barriers are 13 kJ/mol (17%) off on average for molecules in water, and order 49 of 53 clearly different pairs rightly, but its differences are about as far off as the measured ones are large. Against films' etch rates it's 27 kJ/mol (30%) off for Si, Ge and their compounds, and 44 (54%) too low for metals' oxides. It orders only 24 of 35 clear pairs of films rightly, and wrongly makes nitride faster than silica in dilute HF, and Ge slower than Si in H₂O₂.", {"for": ["OH⁻", "H₃O⁺ (hydrolysis)", "F⁻", "HF₂⁻"], "about": "The continuum alone hydrates a small ion too weakly, so with few waters the separate reactants lie too high, by tens of kJ/mol where there are none, and the levels above them are too low. The barrier can still be much higher, with so little water to carry a proton or hydrate the group that leaves."}, {"for": ["OH⁻", "H₃O⁺ (hydrolysis)"], "about": "Water's own path also runs in such a bath, so a barrier above water's doesn't mean that this etchant slows the step."}], "members": [{"member": "water", "ωB97M-V": 113.9, "PBE0-D3(BJ)": 109.0, "r²SCAN-D4": 103.0, "LC-ωPBE-D3(BJ)": 110.9, "CCSD(T)": 124.5, "ωB97M-V in C-PCM": 115.1}, {"member": "OH⁻", "ωB97M-V": 23.6, "PBE0-D3(BJ)": 27.0, "r²SCAN-D4": 20.8, "LC-ωPBE-D3(BJ)": 28.4, "CCSD(T)": 27.4, "ωB97M-V in C-PCM": 23.4}, {"member": "H₃O⁺ (hydrolysis)", "ωB97M-V": 93.8, "PBE0-D3(BJ)": 95.1, "r²SCAN-D4": 90.0, "LC-ωPBE-D3(BJ)": 98.0, "CCSD(T)": 96.0, "ωB97M-V in C-PCM": 85.5}, {"member": "HF", "ωB97M-V": 96.1, "PBE0-D3(BJ)": 93.2, "r²SCAN-D4": 85.1, "LC-ωPBE-D3(BJ)": 94.1, "CCSD(T)": 107.8, "ωB97M-V in C-PCM": 99.4}, {"member": "F⁻", "ωB97M-V": 48.4, "PBE0-D3(BJ)": 50.6, "r²SCAN-D4": 32.2, "LC-ωPBE-D3(BJ)": 69.4, "CCSD(T)": 40.0, "ωB97M-V in C-PCM": 47.9}, {"member": "HF₂⁻", "ωB97M-V": 26.4, "PBE0-D3(BJ)": 29.0, "r²SCAN-D4": 23.9, "LC-ωPBE-D3(BJ)": 29.8, "CCSD(T)": 28.0, "ωB97M-V in C-PCM": 28.7}, {"member": "H₃PO₄", "ωB97M-V": 44.2, "PBE0-D3(BJ)": 37.7, "r²SCAN-D4": 34.3, "LC-ωPBE-D3(BJ)": 35.0, "CCSD(T)": 54.0, "ωB97M-V in C-PCM": 44.0}], "agreement": {"margin": 4.0, "all methods": {"on_each_member's_sign": {"agree": 7, "disagree": 0}, "on_each_pair's_order": {"agree": 18, "disagree": 2, "too_close_to_tell": 1}}, "PBE0-D3(BJ) against ωB97M-V": {"on_each_member's_sign": {"agree": 7, "disagree": 0}, "on_each_pair's_order": {"agree": 19, "disagree": 0, "too_close_to_tell": 2}, "mean_difference": -0.686, "mean_absolute_difference_as_percent_of_the_mean_size": 5.3, "mean_absolute_difference_in_changes_between_members_as_percent_of_their_mean_size": 10.8}, "r²SCAN-D4 against ωB97M-V": {"on_each_member's_sign": {"agree": 7, "disagree": 0}, "on_each_pair's_order": {"agree": 18, "disagree": 0, "too_close_to_tell": 3}, "mean_difference": -8.16, "mean_absolute_difference_as_percent_of_the_mean_size": 12.8, "mean_absolute_difference_in_changes_between_members_as_percent_of_their_mean_size": 14.0}, "LC-ωPBE-D3(BJ) against ωB97M-V": {"on_each_member's_sign": {"agree": 7, "disagree": 0}, "on_each_pair's_order": {"agree": 19, "disagree": 0, "too_close_to_tell": 2}, "mean_difference": 2.74, "mean_absolute_difference_as_percent_of_the_mean_size": 10.7, "mean_absolute_difference_in_changes_between_members_as_percent_of_their_mean_size": 24.4}, "CCSD(T) against ωB97M-V": {"on_each_member's_sign": {"agree": 7, "disagree": 0}, "on_each_pair's_order": {"agree": 18, "disagree": 1, "too_close_to_tell": 2}, "mean_difference": 4.47, "mean_absolute_difference_as_percent_of_the_mean_size": 10.8, "mean_absolute_difference_in_changes_between_members_as_percent_of_their_mean_size": 18.7}, "ωB97M-V in C-PCM against ωB97M-V": {"on_each_member's_sign": {"agree": 7, "disagree": 0}, "on_each_pair's_order": {"agree": 18, "disagree": 0, "too_close_to_tell": 3}, "mean_difference": -0.343, "mean_absolute_difference_as_percent_of_the_mean_size": 3.6, "mean_absolute_difference_in_changes_between_members_as_percent_of_their_mean_size": 9.1}}}, {"quantity": "the free energy of the whole reaction with the neutral reagent, between separate molecules with no explicit water at 25 °C, in kJ/mol", "methods_and_checks": ["Each cluster is a free molecule, whose name gives the bond that breaks after a dash, or as atoms 1 and 2 of its SMILES, and one step's rate isn't a film's etch rate. The functionals' values are def2-TZVPD single points by PySCF 2.15.1, in SMD water unless another continuum is named, on B3LYP-D4's structures, which a learned potential proposed, and with B3LYP-D4's vibrations. Any CCSD(T) is Psi4 1.11's DLPNO, with MP2's correction to the basis limit and ωB97M-V's solvation. The separate reactants are the cluster alone, and the etchant with its waters, each at 1 mol/L but for water, which is pure.", "Against eight measured equilibria, ωB97M-V's net reactions are 28 kJ/mol (109%) too favourable for the four in which HF replaces a borate's OH, and 6 (47%) off on average for the rest.", {"for": ["HF"], "about": "Against the NBS tables (Wagman et al., J. Phys. Chem. Ref. Data 11, Suppl. 2, 1982), ωB97M-V in SMD hydrates a lone HF 14 kJ/mol (43%) too weakly, and a water 4 kJ/mol (16%) too strongly, which by itself makes the side with HF too high."}], "members": [{"member": "water", "ωB97M-V": -38.2, "PBE0-D3(BJ)": -36.5, "r²SCAN-D4": -42.2, "LC-ωPBE-D3(BJ)": -33.6, "CCSD(T)": -39.1, "ωB97M-V in C-PCM": -42.2}, {"member": "HF", "ωB97M-V": -50.0, "PBE0-D3(BJ)": -47.3, "r²SCAN-D4": -57.0, "LC-ωPBE-D3(BJ)": -43.2, "CCSD(T)": -53.4, "ωB97M-V in C-PCM": -51.4}, {"member": "H₃PO₄", "ωB97M-V": -13.8, "PBE0-D3(BJ)": -12.5, "r²SCAN-D4": -17.3, "LC-ωPBE-D3(BJ)": -10.6, "CCSD(T)": -16.5, "ωB97M-V in C-PCM": -17.0}], "agreement": {"margin": 4.0, "all methods": {"on_each_member's_sign": {"agree": 3, "disagree": 0}, "on_each_pair's_order": {"agree": 3, "disagree": 0}}, "PBE0-D3(BJ) against ωB97M-V": {"on_each_member's_sign": {"agree": 3, "disagree": 0}, "on_each_pair's_order": {"agree": 3, "disagree": 0}, "mean_difference": 1.9, "mean_absolute_difference_as_percent_of_the_mean_size": 5.6, "mean_absolute_difference_in_changes_between_members_as_percent_of_their_mean_size": 3.9}, "r²SCAN-D4 against ωB97M-V": {"on_each_member's_sign": {"agree": 3, "disagree": 0}, "on_each_pair's_order": {"agree": 3, "disagree": 0}, "mean_difference": -4.83, "mean_absolute_difference_as_percent_of_the_mean_size": 14.2, "mean_absolute_difference_in_changes_between_members_as_percent_of_their_mean_size": 9.7}, "LC-ωPBE-D3(BJ) against ωB97M-V": {"on_each_member's_sign": {"agree": 3, "disagree": 0}, "on_each_pair's_order": {"agree": 3, "disagree": 0}, "mean_difference": 4.87, "mean_absolute_difference_as_percent_of_the_mean_size": 14.3, "mean_absolute_difference_in_changes_between_members_as_percent_of_their_mean_size": 9.9}, "CCSD(T) against ωB97M-V": {"on_each_member's_sign": {"agree": 3, "disagree": 0}, "on_each_pair's_order": {"agree": 3, "disagree": 0}, "mean_difference": -2.33, "mean_absolute_difference_as_percent_of_the_mean_size": 6.9, "mean_absolute_difference_in_changes_between_members_as_percent_of_their_mean_size": 6.9}, "ωB97M-V in C-PCM against ωB97M-V": {"on_each_member's_sign": {"agree": 3, "disagree": 0}, "on_each_pair's_order": {"agree": 3, "disagree": 0}, "mean_difference": -2.87, "mean_absolute_difference_as_percent_of_the_mean_size": 8.4, "mean_absolute_difference_in_changes_between_members_as_percent_of_their_mean_size": 7.2}}}]}